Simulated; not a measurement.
{"material": "Al0.75Sc0.25N with Gd on 12.5% of the cation sites, stress-free", "series": ["Al0.75Sc0.25N with 6 X on cation sites, in a cell of 48 formula units, stress-free: the element X changes", "Al0.75Sc0.25N with n Gd on cation sites, in a cell of 48 formula units, stress-free: the number n changes", "Wurtzites with 6 Gd on cation sites, in a cell of 48 formula units, stress-free: the host changes"], "method": "Plane-wave PAW DFT in our DFT code, with static nuclei, in a neutral periodic cell of 48 formula units, Al30Sc12Gd6N48. Structures were searched with the learned potential PET-MAD, which also proposed the steps, and relaxed on r²SCAN+rVV10's forces at the k-point (¼, ¼, ¼). Values in r²SCAN, PBEsol and LDA are each relaxed again in that functional, on its own lattice, and HSE06's are single points on the r²SCAN+rVV10 structures. Energies, gaps and charges are taken on four k-points that include Γ, after a search for lower electronic states, which also tries spin in the main method, and in the others if the gap is narrow. A gap is between the last filled and the first empty level there, a defect's included. The smooth cutoff is centred at 570 eV, or 510 eV in HSE06. The cell's size and c/a are free, and it keeps its hexagonal or cubic shape. The cations are in one fixed quasi-random arrangement. The 4f shell of Gd is held in the core. Coordinations are Hoppe's effective ones, with their weighted bond lengths. The layered structure is the wurtzite's own cell, relaxed with each column's mean buckling held at zero, so it needn't be a minimum. Rock salt and zinc blende have a quasi-random arrangement of their own. Two cells' levels are lined up by the mean electrostatic potential at their N atoms. There is no vibrational, surface or interface energy.", "known_errors": ["The checks against measurements give mean differences, for r²SCAN+rVV10 unless another method is named. Our marks were set beforehand. A value's is in brackets, and changes between compositions or stresses have to be within 50% of their size, with 80% going the right way.", "The lattice constant a, against AlScN and GaScN films: 0.8% off on 13 values (mark 1%); the changes are 31% off; 9 of 9 go the right way. This met our marks.", "The ratio c/a, against AlScN, AlBN, GaScN and ZnMgO films: 0.9% off on 20 values (mark 1.5%); the changes are 33% off; 12 of 12 go the right way. This met our marks.", "The HSE06 gap, against AlScN, AlBN, AlYN and ZnMgO films: 12% off on 13 values (mark 10%); the changes are 39% off; 7 of 8 go the right way. This missed our marks.", "The dopant's share past which rock salt is lower than wurtzite, against where it first appears in films: 33% off on 4 values (mark 25%). This missed our marks. It's 49% against 35 to 40% in AlScN, 37% against 58% in ZnMgO, and 19% against 30% in AlCrN.", "Other dopants weren't checked, nor the effects of vacancies or strain.", "VASP's r²SCAN+rVV10 differs by 1% on 7 energies (of 339 meV per formula unit on average).", "In undoped crystals, on 33 energies (of 350 meV per formula unit on average), the differences from the RPA are 3% for r²SCAN+rVV10, 5% for r²SCAN, 9% for PBEsol, 6% for LDA and 4% for HSE06.", "A doped cell's stress-free phases are searched twice, the second time harder. So a lower form may remain.", "Another quasi-random arrangement of the dopants changed 36 energies between phases by 5% on average, and 27 meV per formula unit at most."], "energy_over_the_wurtzite_phase_meV_per_formula_unit": {"layered hexagonal (held flat)": {"r²SCAN+rVV10": 135.1, "r²SCAN": 144.5, "PBEsol": 95.3, "LDA": 90.3, "HSE06": 133.0, "methods_agree_on_the_sign": "yes"}, "rock salt": {"r²SCAN+rVV10": 212.0, "r²SCAN": 253.0, "PBEsol": 136.5, "LDA": 120.6, "HSE06": 225.0, "methods_agree_on_the_sign": "yes"}, "zinc blende": {"r²SCAN+rVV10": 113.7, "r²SCAN": 112.5, "PBEsol": 107.9, "LDA": 111.3, "HSE06": 118.0, "methods_agree_on_the_sign": "yes"}}, "lowest_of_these": {"r²SCAN+rVV10": "wurtzite", "r²SCAN": "wurtzite", "PBEsol": "wurtzite", "LDA": "wurtzite", "HSE06": "wurtzite"}, "changes": {"from": "AlN with Sc on 25% of the cation sites, stress-free", "the layered hexagonal (held flat) phase's energy over the wurtzite phase's, in meV per formula unit": {"r²SCAN+rVV10": 23.5, "r²SCAN": 22.2, "PBEsol": 20.5, "LDA": 23.9, "HSE06": 23.3, "methods_agree_on_the_sign": "yes"}, "the rock salt phase's energy over the wurtzite phase's, in meV per formula unit": {"r²SCAN+rVV10": 54.3, "r²SCAN": 50.6, "PBEsol": 62.0, "LDA": 67.2, "HSE06": 64.7, "methods_agree_on_the_sign": "yes"}, "the zinc blende phase's energy over the wurtzite phase's, in meV per formula unit": {"r²SCAN+rVV10": 13.9, "r²SCAN": 13.6, "PBEsol": 14.5, "LDA": 14.8, "HSE06": 14.3, "methods_agree_on_the_sign": "yes"}, "the wurtzite phase's gap, in eV": {"r²SCAN+rVV10": -0.51, "r²SCAN": -0.53, "PBEsol": -0.44, "LDA": -0.44, "HSE06": -0.57, "methods_agree_on_the_sign": "yes"}, "the wurtzite phase's last filled and first empty levels, in eV": {"HSE06": [0.29, -0.28]}}, "phases": {"wurtzite": {"search": "PET-MAD relaxed 51 starts, of which 51 kept this phase, and r²SCAN+rVV10 refined 2.", "r²SCAN+rVV10": {"a_A": 3.323, "c_A": 5.058, "c_over_a": 1.522, "mean_u": 0.3974, "least_and_most_buckling_of_a_column_A": [0.29, 0.66], "volume_per_cation_site_A3": 24.18, "by_element": {"Al": {"coordination": 3.9, "bond_A": 1.913, "bader_charge_e": 2.49}, "Gd": {"coordination": 4.1, "bond_A": 2.247, "bader_charge_e": 1.87}, "Sc": {"coordination": 4.0, "bond_A": 2.093, "bader_charge_e": 1.88}, "N": {"coordination": 3.6, "bond_A": 1.962, "bader_charge_e": -2.26}}}, "r²SCAN": {"a_A": 3.326, "c_A": 5.076}, "PBEsol": {"a_A": 3.328, "c_A": 5.035}, "LDA": {"a_A": 3.304, "c_A": 4.982}, "gap_eV": {"r²SCAN+rVV10": 3.42, "r²SCAN": 3.44, "PBEsol": 2.99, "LDA": 2.96, "HSE06": 4.24}}, "layered hexagonal (held flat)": {"r²SCAN+rVV10": {"a_A": 3.49, "c_A": 4.405, "c_over_a": 1.262, "mean_u": 0.5, "least_and_most_buckling_of_a_column_A": [0.0, 0.0], "volume_per_cation_site_A3": 23.23, "by_element": {"Al": {"coordination": 4.3, "bond_A": 1.979, "bader_charge_e": 2.5}, "Gd": {"coordination": 4.8, "bond_A": 2.263, "bader_charge_e": 1.85}, "Sc": {"coordination": 4.8, "bond_A": 2.126, "bader_charge_e": 1.88}, "N": {"coordination": 4.2, "bond_A": 2.031, "bader_charge_e": -2.26}}}, "r²SCAN": {"a_A": 3.495, "c_A": 4.414}, "PBEsol": {"a_A": 3.495, "c_A": 4.385}, "LDA": {"a_A": 3.468, "c_A": 4.344}, "gap_eV": {"r²SCAN+rVV10": 1.76, "r²SCAN": 1.79, "PBEsol": 1.37, "LDA": 1.3, "HSE06": 2.53}, "last_filled_and_first_empty_levels'_shifts_from_the_wurtzite_phase_eV": {"HSE06": [1.1, -0.61]}}, "rock salt": {"search": "PET-MAD relaxed 51 starts, of which 51 kept this phase, and r²SCAN+rVV10 refined 3.", "r²SCAN+rVV10": {"a_A": 4.338, "volume_per_cation_site_A3": 20.4, "by_element": {"Al": {"coordination": 5.3, "bond_A": 2.053, "bader_charge_e": 2.51}, "Sc": {"coordination": 5.6, "bond_A": 2.183, "bader_charge_e": 1.89}, "Gd": {"coordination": 5.7, "bond_A": 2.325, "bader_charge_e": 1.87}, "N": {"coordination": 5.1, "bond_A": 2.101, "bader_charge_e": -2.27}}}, "r²SCAN": {"a_A": 4.35}, "PBEsol": {"a_A": 4.327}, "LDA": {"a_A": 4.29}, "gap_eV": {"r²SCAN+rVV10": 1.32, "r²SCAN": 1.4, "PBEsol": 0.85, "LDA": 0.76, "HSE06": 2.04}, "last_filled_and_first_empty_levels'_shifts_from_the_wurtzite_phase_eV": {"HSE06": [1.03, -1.16]}}, "zinc blende": {"search": "PET-MAD relaxed 51 starts, of which 51 kept this phase, and r²SCAN+rVV10 refined 2.", "r²SCAN+rVV10": {"a_A": 4.602, "volume_per_cation_site_A3": 24.37, "by_element": {"Al": {"coordination": 4.0, "bond_A": 1.919, "bader_charge_e": 2.48}, "Sc": {"coordination": 4.0, "bond_A": 2.08, "bader_charge_e": 1.86}, "Gd": {"coordination": 4.0, "bond_A": 2.244, "bader_charge_e": 1.84}, "N": {"coordination": 3.7, "bond_A": 1.968, "bader_charge_e": -2.24}}}, "r²SCAN": {"a_A": 4.61}, "PBEsol": {"a_A": 4.602}, "LDA": {"a_A": 4.564}, "gap_eV": {"r²SCAN+rVV10": 2.89, "r²SCAN": 2.93, "PBEsol": 2.5, "LDA": 2.48, "HSE06": 3.66}, "last_filled_and_first_empty_levels'_shifts_from_the_wurtzite_phase_eV": {"HSE06": [-0.08, -0.66]}}}, "r²SCAN+rVV10_structure_of_the_wurtzite_phase": {"cell_A": [[9.969, 0.0, 0.0], [0.0, 11.511, 0.0], [0.0, 0.0, 10.116]], "fractional_positions": {"Al": "0.0012 0.0020 0.0038; 0.1633 0.2443 0.0180; 0.9923 0.1567 0.2492; 0.1681 0.4127 0.2429; 0.9885 0.0017 0.5019; 0.9973 0.1517 0.7583; 0.0012 0.4888 0.0149; 0.1589 0.9255 0.2584; 0.0060 0.5109 0.5028; 0.1570 0.7592 0.5152; 0.9911 0.6724 0.7613; 0.1590 0.9207 0.7482; 0.3435 0.1656 0.2604; 0.5050 0.4051 0.2648; 0.5141 0.2411 0.5042; 0.3354 0.4974 0.0218; 0.4979 0.7592 0.9986; 0.5095 0.9237 0.2570; 0.5016 0.7550 0.5033; 0.5033 0.9157 0.7467; 0.8419 0.2400 0.0053; 0.6662 0.1626 0.2554; 0.6712 0.0042 0.5042; 0.8293 0.2328 0.5019; 0.6758 0.1560 0.7493; 0.8303 0.7615 0.9998; 0.8290 0.9317 0.2504; 0.6623 0.4997 0.5032; 0.6682 0.6832 0.7612; 0.8390 0.9191 0.7581", "Gd": "0.1609 0.2488 0.4835; 0.1749 0.4182 0.7654; 0.0036 0.6737 0.2361; 0.8397 0.4069 0.7304; 0.6664 0.4994 0.9849; 0.8182 0.7540 0.5015", "Sc": "0.1648 0.7544 0.9764; 0.3257 0.9954 0.0118; 0.4983 0.2483 0.9961; 0.3377 0.9864 0.4824; 0.3332 0.1533 0.7453; 0.4987 0.4157 0.7269; 0.3346 0.6851 0.2425; 0.3378 0.5137 0.4717; 0.3423 0.6758 0.7388; 0.6687 0.9985 0.9916; 0.8327 0.4025 0.2570; 0.6544 0.6696 0.2372", "N": "0.0001 0.0004 0.1921; 0.1677 0.2410 0.2134; 0.9758 0.1536 0.4325; 0.1563 0.4362 0.4331; 0.9969 0.9956 0.6922; 0.1520 0.2318 0.7050; 0.0027 0.1626 0.9519; 0.1710 0.4139 0.9907; 0.0046 0.4832 0.1982; 0.1788 0.7805 0.1774; 0.0129 0.6681 0.4570; 0.1410 0.9148 0.4455; 0.0077 0.5250 0.6887; 0.1504 0.7585 0.7130; 0.9822 0.6546 0.9590; 0.1532 0.9292 0.9336; 0.3343 0.0020 0.2278; 0.5033 0.2467 0.2063; 0.3598 0.1631 0.4488; 0.5150 0.4022 0.4571; 0.3324 0.9785 0.6925; 0.5180 0.2347 0.6937; 0.3193 0.1667 0.9553; 0.4698 0.4151 0.9331; 0.3422 0.4917 0.2162; 0.4974 0.7746 0.1837; 0.3273 0.7014 0.4587; 0.5269 0.9098 0.4435; 0.3408 0.5119 0.6718; 0.5206 0.7615 0.6895; 0.3468 0.6574 0.9576; 0.4922 0.9119 0.9335; 0.6628 0.0067 0.1981; 0.8307 0.2292 0.1931; 0.6682 0.1631 0.4446; 0.8341 0.4137 0.4730; 0.6700 0.9945 0.7003; 0.8382 0.2144 0.6854; 0.6821 0.1723 0.9360; 0.8592 0.3975 0.9579; 0.6566 0.4880 0.2055; 0.8180 0.7748 0.1927; 0.6322 0.6504 0.4392; 0.8290 0.9382 0.4376; 0.6616 0.5251 0.7015; 0.8336 0.7572 0.7233; 0.6644 0.6937 0.9511; 0.8495 0.9183 0.9450"}}, "run_times": ["one phase's search with PET-MAD, and its r²SCAN+rVV10 relaxations in our DFT code, 6 runs (96 atoms): 145 to 675 s each on 8 vCPUs (AMD EPYC, Intel Xeon).", "one route's r²SCAN+rVV10 relaxations and elastic bands in our DFT code, with starts and steps from PET-MAD (96 atoms): 698 s on 8 vCPUs (AMD EPYC).", "r²SCAN+rVV10 single points in our DFT code, with a search for lower electronic states and Bader charges (96 atoms): 647 s on 8 vCPUs (AMD EPYC).", "the phases, bands and saddle relaxed again in r²SCAN, in our DFT code, with steps from PET-MAD (96 atoms): 514 s on 8 vCPUs (AMD EPYC).", "r²SCAN single points in our DFT code, with a search for lower electronic states (96 atoms): 319 s on 8 vCPUs (AMD EPYC).", "the phases, bands and saddle relaxed again in PBEsol, in our DFT code, with steps from PET-MAD (96 atoms): 442 s on 8 vCPUs (AMD EPYC).", "PBEsol single points in our DFT code, with a search for lower electronic states (96 atoms): 317 s on 8 vCPUs (AMD EPYC).", "the phases, bands and saddle relaxed again in LDA, in our DFT code, with steps from PET-MAD (96 atoms): 729 s on 8 vCPUs (Intel Xeon).", "LDA single points in our DFT code, with a search for lower electronic states (96 atoms): 279 s on 8 vCPUs (Intel Xeon).", "HSE06 single points in our DFT code, with a search for lower electronic states (96 atoms): 56 s on one H100."]}